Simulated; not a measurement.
{"formula": "C14H17N3O4", "space_group": "P-1", "property": "electric field gradients and quadrupole couplings", "method": {"name": "r²SCAN+rVV10", "program": "dft", "known_error": "In our tests on 74 crystals, 83 quadrupole couplings of various elements lay typically 10% from the measured ones, and within 25% four times in five, though small ones can be far off."}, "notes": ["The gradients are for atoms at rest. Vzz is the tensor's principal value of largest size. A coupling is the size of eQVzz/h, for the isotope's tabulated quadrupole moment Q (Stone, IAEA, INDC(NDS)-0833, 2021). A site's number counts its element's sites in the structure's order.", "Our tests had no ²H, and no ¹⁴N in a molecule. Where water or a CH₃, NH₃ or NH₄ group turns, a measured coupling is an average, and can be far smaller.", "The remaining notes are on the crystal's structure and ground state.", "In a crystal of molecules, the gap in r²SCAN+rVV10 was typically 35 to 45% narrower than by G₀W₀ in our tests."], "caution": "Some of these results are doubtful; see the notes after them.", "values": {"sites": {"C1": {"Vzz_1e21_V_per_m2": 2.88, "asymmetry": 0.55}, "C2": {"Vzz_1e21_V_per_m2": 3.15, "asymmetry": 0.16}, "C3": {"Vzz_1e21_V_per_m2": 3.05, "asymmetry": 0.56}, "C4": {"Vzz_1e21_V_per_m2": 3.21, "asymmetry": 0.16}, "C5": {"Vzz_1e21_V_per_m2": 3.11, "asymmetry": 0.09}, "C6": {"Vzz_1e21_V_per_m2": 3.17, "asymmetry": 0.64}, "C7": {"Vzz_1e21_V_per_m2": 1.85, "asymmetry": 0.29}, "C8": {"Vzz_1e21_V_per_m2": 2.61, "asymmetry": 0.05}, "C9": {"Vzz_1e21_V_per_m2": 4.79, "asymmetry": 0.07}, "C10": {"Vzz_1e21_V_per_m2": 3.14, "asymmetry": 0.62}, "C11": {"Vzz_1e21_V_per_m2": -3.5, "asymmetry": 0.04}, "C12": {"Vzz_1e21_V_per_m2": 3.22, "asymmetry": 0.16}, "C13": {"Vzz_1e21_V_per_m2": 1.66, "asymmetry": 0.56}, "C14": {"Vzz_1e21_V_per_m2": 3.11, "asymmetry": 0.46}, "H1": {"Vzz_1e21_V_per_m2": 2.69, "asymmetry": 0.1, "isotope": "2H", "quadrupole_coupling_size_MHz": 0.186, "highest_NQR_line_MHz": 0.144}, "H2": {"Vzz_1e21_V_per_m2": 2.89, "asymmetry": 0.06, "isotope": "2H", "quadrupole_coupling_size_MHz": 0.2, "highest_NQR_line_MHz": 0.153}, "H3": {"Vzz_1e21_V_per_m2": 3.96, "asymmetry": 0.11, "isotope": "2H", "quadrupole_coupling_size_MHz": 0.273, "highest_NQR_line_MHz": 0.212}, "H4": {"Vzz_1e21_V_per_m2": 2.71, "asymmetry": 0.08, "isotope": "2H", "quadrupole_coupling_size_MHz": 0.187, "highest_NQR_line_MHz": 0.144}, "H5": {"Vzz_1e21_V_per_m2": 2.93, "asymmetry": 0.09, "isotope": "2H", "quadrupole_coupling_size_MHz": 0.203, "highest_NQR_line_MHz": 0.157}, "H6": {"Vzz_1e21_V_per_m2": 2.9, "asymmetry": 0.03, "isotope": "2H", "quadrupole_coupling_size_MHz": 0.2, "highest_NQR_line_MHz": 0.152}, "H7": {"Vzz_1e21_V_per_m2": 2.75, "asymmetry": 0.08, "isotope": "2H", "quadrupole_coupling_size_MHz": 0.19, "highest_NQR_line_MHz": 0.147}, "H8": {"Vzz_1e21_V_per_m2": 2.78, "asymmetry": 0.23, "isotope": "2H", "quadrupole_coupling_size_MHz": 0.192, "highest_NQR_line_MHz": 0.155}, "H9": {"Vzz_1e21_V_per_m2": 2.81, "asymmetry": 0.07, "isotope": "2H", "quadrupole_coupling_size_MHz": 0.194, "highest_NQR_line_MHz": 0.149}, "H10": {"Vzz_1e21_V_per_m2": 3.1, "asymmetry": 0.12, "isotope": "2H", "quadrupole_coupling_size_MHz": 0.215, "highest_NQR_line_MHz": 0.168}, "H11": {"Vzz_1e21_V_per_m2": 2.64, "asymmetry": 0.1, "isotope": "2H", "quadrupole_coupling_size_MHz": 0.182, "highest_NQR_line_MHz": 0.141}, "H12": {"Vzz_1e21_V_per_m2": 2.79, "asymmetry": 0.08, "isotope": "2H", "quadrupole_coupling_size_MHz": 0.193, "highest_NQR_line_MHz": 0.149}, "H13": {"Vzz_1e21_V_per_m2": 2.79, "asymmetry": 0.07, "isotope": "2H", "quadrupole_coupling_size_MHz": 0.193, "highest_NQR_line_MHz": 0.148}, "H14": {"Vzz_1e21_V_per_m2": 3.87, "asymmetry": 0.12, "isotope": "2H", "quadrupole_coupling_size_MHz": 0.267, "highest_NQR_line_MHz": 0.208}, "H15": {"Vzz_1e21_V_per_m2": 2.63, "asymmetry": 0.07, "isotope": "2H", "quadrupole_coupling_size_MHz": 0.182, "highest_NQR_line_MHz": 0.14}, "H16": {"Vzz_1e21_V_per_m2": 2.86, "asymmetry": 0.04, "isotope": "2H", "quadrupole_coupling_size_MHz": 0.197, "highest_NQR_line_MHz": 0.15}, "H17": {"Vzz_1e21_V_per_m2": 3.3, "asymmetry": 0.1, "isotope": "2H", "quadrupole_coupling_size_MHz": 0.228, "highest_NQR_line_MHz": 0.176}, "O1": {"Vzz_1e21_V_per_m2": -14.8, "asymmetry": 0.37, "isotope": "17O", "quadrupole_coupling_size_MHz": 9.14, "highest_NQR_line_MHz": 2.67}, "O2": {"Vzz_1e21_V_per_m2": -13.9, "asymmetry": 0.83, "isotope": "17O", "quadrupole_coupling_size_MHz": 8.61, "highest_NQR_line_MHz": 2.34}, "O3": {"Vzz_1e21_V_per_m2": 17.3, "asymmetry": 0.6, "isotope": "17O", "quadrupole_coupling_size_MHz": 10.7, "highest_NQR_line_MHz": 3.02}, "O4": {"Vzz_1e21_V_per_m2": -13.2, "asymmetry": 0.89, "isotope": "17O", "quadrupole_coupling_size_MHz": 8.15, "highest_NQR_line_MHz": 2.19}, "N1": {"Vzz_1e21_V_per_m2": -7.33, "asymmetry": 0.78, "Vzz_axis": "at 89° to the line to its nearest atom, an H", "isotope": "14N", "quadrupole_coupling_size_MHz": 3.62, "highest_NQR_line_MHz": 3.42}, "N2": {"Vzz_1e21_V_per_m2": -9.06, "asymmetry": 0.34, "Vzz_axis": "at 59° to its shortest bond (to C)", "isotope": "14N", "quadrupole_coupling_size_MHz": 4.48, "highest_NQR_line_MHz": 3.73}, "N3": {"Vzz_1e21_V_per_m2": -10.6, "asymmetry": 0.45, "Vzz_axis": "at 39° to its shortest bond (to C)", "isotope": "14N", "quadrupole_coupling_size_MHz": 5.24, "highest_NQR_line_MHz": 4.52}}}, "structure": {"cell": {"a": 7.137, "b": 9.502, "c": 10.129, "alpha": 91.92, "beta": 98.77, "gamma": 107.67}, "sites": [["C", "2i", 0.0578, 0.1831, 0.2236], ["C", "2i", 0.0658, 0.3005, 0.1434], ["C", "2i", 0.0771, 0.9718, 0.8146], ["C", "2i", 0.1731, 0.466, 0.6983], ["C", "2i", 0.1811, 0.2129, 0.3486], ["C", "2i", 0.1931, 0.4403, 0.1921], ["C", "2i", 0.2073, 0.5972, 0.6357], ["C", "2i", 0.2548, 0.4646, 0.8321], ["C", "2i", 0.2741, 0.8716, 0.5234], ["C", "2i", 0.3061, 0.3563, 0.3875], ["C", "2i", 0.3266, 0.7299, 0.7076], ["C", "2i", 0.3774, 0.596, 0.9019], ["C", "2i", 0.4184, 0.7295, 0.8415], ["C", "2i", 0.4426, 0.1341, 0.0914], ["H", "2i", 0.0238, 0.7119, 0.9553], ["H", "2i", 0.081, 0.3626, 0.642], ["H", "2i", 0.1219, 0.8351, 0.2081], ["H", "2i", 0.1115, 0.8339, 0.5133], ["H", "2i", 0.1441, 0.596, 0.5315], ["H", "2i", 0.1785, 0.1254, 0.4145], ["H", "2i", 0.1974, 0.5343, 0.1333], ["H", "2i", 0.2002, 0.9089, 0.995], ["H", "2i", 0.2253, 0.3612, 0.8794], ["H", "2i", 0.3244, 0.7991, 0.2096], ["H", "2i", 0.3235, 0.8077, 0.4522], ["H", "2i", 0.3257, 0.9884, 0.5068], ["H", "2i", 0.4044, 0.3807, 0.4838], ["H", "2i", 0.3478, 0.2013, 0.7278], ["H", "2i", 0.4276, 0.0343, 0.144], ["H", "2i", 0.4463, 0.599, 1.0053], ["H", "2i", 0.4834, 0.6632, 0.3124], ["O", "2i", 0.0726, 0.0736, 0.7417], ["O", "2i", 0.2021, 0.8032, 0.1514], ["O", "2i", 0.3647, 0.8636, 0.6574], ["O", "2i", 0.471, 0.2286, 0.6912], ["N", "2i", 0.2037, 0.9924, 0.9323], ["N", "2i", 0.3129, 0.4693, 0.3114], ["N", "2i", 0.3328, 0.1301, 0.9767]], "relaxed_in": "r²SCAN+rVV10", "starting_structure": "a measured one from the Crystallography Open Database"}, "ground_state": {"method": "r²SCAN+rVV10", "program": "dft", "energy_above_hull_meV_per_atom": 213, "magnetic_order": "none"}, "notes_on_the_results": {"notes": ["By Löwdin's projections, N1's p orbital along the axis of Vzz holds 1.55 electrons, and the two across it 1.19 each on average; N2's p orbital along the axis of Vzz holds 1.59 electrons, and the two across it 1.15 each on average; N3's p orbital along the axis of Vzz holds 1.57 electrons, and the two across it 1.09 each on average. These counts move charge from anions to cations, so they compare only between sites with like neighbours, and to about 0.03 electron. In our tests such counts followed large changes of a gradient, but not always those of about 10%.", "Where the asymmetry is near 1, Vzz's sign and axis say little.", "The remaining notes are on the crystal's structure and ground state.", "Its volume ends 9% smaller than in the measured structure from which it began. The calculation leaves out thermal and zero-point expansion."]}, "run_times": {"this_property": ["r²SCAN+rVV10 single point with electric field gradients (76 atoms, 72 k-points): 21 s on 16 vCPUs (AMD EPYC).", "r²SCAN+rVV10 single point (76 atoms, 72 k-points): 46 s on 16 vCPUs (AMD EPYC).", "Together these used 18 vCPU-minutes."]}}